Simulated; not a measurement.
{"formula": "Zr3Ti2TaN6", "space_group": "C2/m", "property": "electric field gradients and quadrupole couplings", "method": {"name": "r²SCAN", "program": "dft", "known_error": "In our tests on 74 crystals, 83 quadrupole couplings of various elements lay typically 10% from the measured ones, and within 25% four times in five, though small ones can be far off."}, "notes": ["The gradients are for atoms at rest. Vzz is the tensor's principal value of largest size. A coupling is the size of eQVzz/h, for the isotope's tabulated quadrupole moment Q (Stone, IAEA, INDC(NDS)-0833, 2021). A site's number counts its element's sites in the structure's order.", "Spin–orbit coupling is left out, which can move the gradients at and beside Ta. In our tests it moved some heavy elements' by next to nothing, and Bi's in Bi₂Se₃ by over half.", "At Zr1, Zr2, Ti and Ta, a coarser mesh of k-points may change the gradient by up to a quarter, or by 0.04 × 10²¹ V/m² where it is small."], "caution": "Some of these results are doubtful; see the notes after them.", "values": {"sites": {"Zr1": {"Vzz_1e21_V_per_m2": -1.24, "asymmetry": 0.13, "isotope": "91Zr", "quadrupole_coupling_size_MHz": 5.28, "highest_NQR_line_MHz": 1.58}, "Zr2": {"Vzz_1e21_V_per_m2": -1.15, "asymmetry": 0.12, "isotope": "91Zr", "quadrupole_coupling_size_MHz": 4.89, "highest_NQR_line_MHz": 1.46}, "Ti": {"Vzz_1e21_V_per_m2": -0.22, "asymmetry": 0.31, "isotope": "49Ti", "quadrupole_coupling_size_MHz": 1.32, "highest_NQR_line_MHz": 0.281}, "Ta": {"Vzz_1e21_V_per_m2": 1.58, "asymmetry": 0.45, "isotope": "181Ta", "quadrupole_coupling_size_MHz": 121, "highest_NQR_line_MHz": 25.4}, "N1": {"Vzz_1e21_V_per_m2": 0.1, "asymmetry": 0.68, "Vzz_axis": "at 51° to its shortest bond (to Ti)", "isotope": "14N", "quadrupole_coupling_size_MHz": 0.049, "highest_NQR_line_MHz": 0.045}, "N2": {"Vzz_1e21_V_per_m2": -0.17, "asymmetry": 0.41, "Vzz_axis": "at 71° to its shortest bond (to Ti)", "isotope": "14N", "quadrupole_coupling_size_MHz": 0.083, "highest_NQR_line_MHz": 0.071}}}, "structure": {"cell": {"a": 5.441, "b": 9.419, "c": 5.436, "beta": 109.48}, "sites": [["Zr", "2a", 0, 0, 0], ["Zr", "4g", 0, 0.3318, 0], ["Ti", "4h", 0, 0.1661, 0.5], ["Ta", "2d", 0, 0.5, 0.5], ["N", "4i", 0.2424, 0, 0.7343], ["N", "8j", 0.2455, 0.3321, 0.7326]], "relaxed_in": "r²SCAN", "starting_structure": "a calculated one from the Alexandria database"}, "ground_state": {"method": "r²SCAN", "program": "dft", "energy_above_hull_meV_per_atom": 82, "magnetic_order": "none"}, "notes_on_the_results": {"notes": ["At N1, a coarser mesh of k-points changes the gradient by 13%.", "At N2, a coarser mesh of k-points changes the gradient by 8%.", "By Löwdin's projections, N1's p orbital along the axis of Vzz holds 1.43 electrons, and the two across it 1.43 each on average; N2's p orbital along the axis of Vzz holds 1.43 electrons, and the two across it 1.43 each on average. These counts move charge from anions to cations, so they compare only between sites with like neighbours, and to about 0.03 electron. In our tests an imbalance of under 0.2 electron followed the gradient poorly."]}, "run_times": {"this_property": ["r²SCAN single point with electric field gradients, 2 runs (12 atoms): 10 s (9×9×9 k-mesh) and 23 s (1,470 k-points) on 16 vCPUs (AMD EPYC).", "r²SCAN single point (12 atoms, 9×9×9 k-mesh): 15 s on 16 vCPUs (AMD EPYC).", "Together these used 13 vCPU-minutes."]}}